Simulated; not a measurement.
{"material": "amorphous SiO₂/largely crystalline HfO₂ with an oxide layer of 75% V and 25% Sr", "family": "dipole layers between amorphous silica and largely crystalline hafnia", "design": {"dopant": "V", "codopant": "Sr", "share": 25}, "added_cations_1e14_per_cm2": {"Sr": 1.81, "V": 5.44}, "method": "Learned potentials made this structure. NEP89 quenched the two films, and PET-MAD relaxed them, and then, with every mass set to 25 u, melted the middle of the stack at 5000 K, held it at 3200 K for 4.5 ps, cooled it to 1400 K in 9 ps and then to 100 K, and relaxed it. r²SCAN at 500 eV (PAW, Γ point, dipole correction) then relaxed it for up to 12 steps, towards 0.12 eV/Å. Atoms tagged 0 stayed where the potentials put them, and those tagged 2 moved as one body. The undoped stacks' and crystalline oxides' values were calculated beforehand in the DFT code, with the same PAW files. A threshold shift is the vacuum step of a blank, which is the same stack with a layer of HfO₂, less this stack's.", "check_against_measurements": "This method missed its check: for six elements, differences between mean shifts were 0.32 V off, where 0.25 was allowed and predicting no change gives 0.44. That supports a large change's direction, and not its size. The other quantities are unchecked. Measured with Sr alone, in other stacks: the most negative of five caps of unknown dose (Kirsch et al., Applied Physics Letters, 2008), whose shifts were 0.25 to 0.6 V in size (Sivasubramani et al., VLSI Symposium 2007). No measured shift was compared for V.", "limits": "There is no silicon channel, gate metal or fixed charge, and the layer was put at the interface by hand. The potentials have no explicit long-range electrostatics. PET-MAD's energies favour large dipoles more than r²SCAN's do, so it probably exaggerates differences between layers. The slab's free faces can set its gap. The melt's height is fixed by an assumed volume for each oxide, which the added thickness mostly repeats.", "note": "This is one small glass. Its step scatters from glass to glass by 0.6 to 1.2 V, depending on the layer, so only the mean of many is a prediction. A state's shares are as the DFT code divides it among the atoms, and another division would give other shares.", "zero_of_the_shifts": "The blank only adds HfO₂ to HfO₂, which should shift nothing, yet its vacuum step lies 0.26 ± 0.05 V from that of the stack with no layer, for an unknown cause. So the zero of these shifts is unsure by about that much, and those from the blank were mostly more negative than the measured ones.", "threshold_shift_of_all_cells_V": {"mean": -0.378, "standard_error": 0.071, "cells": 126, "mean_from_the_stack_with_no_layer": -0.111}, "r2SCAN": {"vacuum_step_hafnia_less_silica_eV": -1.561, "slab_gap_eV": 1.554, "highest_filled_state_shares": {"Si": 0.04, "O": 0.94, "Hf": 0.0, "V": 0.0, "Sr": 0.02}, "lowest_empty_state_shares": {"Si": 0.01, "O": 0.26, "Hf": 0.0, "V": 0.73, "Sr": 0.0}, "threshold_shift_V": 0.709, "largest_force_left_eV_per_angstrom": 0.102, "dopants": {"Sr": {"effective_coordination_number": 5.26, "oxygen_bond_angstrom": 2.501, "share_of_its_oxygens_on_Si": 0.18, "share_of_its_oxygens_on_Hf": 0.73}, "V": {"effective_coordination_number": 4.02, "oxygen_bond_angstrom": 1.73, "share_of_its_oxygens_on_Si": 0.22, "share_of_its_oxygens_on_Hf": 0.61}}, "Si_O_Si_bridges": 44, "oxygens_on_one_Si": 8, "O_O_bonds": 0}, "structure_from_the_learned_potentials": {"cell_angstrom": [10.5, 10.5, 30.0], "elements": "Si O Si O O O O O O Si O O O O Si Si O Si O Si O O O O Si O Si Si O O Si O O Si Si Si O O O Si O Si O O O Si Si Si Si O O O O O O O O O O O Si Si O O Si O O Si O O O O O O O Hf Hf O O Hf O O O Hf O O Hf O Hf O O Hf O Hf O O Hf Hf O O Hf O O Hf O O O O Hf Hf Hf O O O O O Hf O Hf O O O O O O O O Hf Hf O O O Hf Hf Hf O O O O O O Hf Hf O O O V O O O O Sr O O O O O Sr V V V O V V O O O O O", "tags": "0001010000110101000111100111100111110110010100100001100100011101111000111121211111212121212121111122121121212222111221222221121112212212122212221111111111111111111111111", "positions_angstrom": [[9.522, 5.212, 6.557], [1.116, 10.161, 7.768], [8.882, 2.516, 6.55], [1.039, 10.295, 11.928], [2.77, 6.05, 5.725], [8.513, 1.113, 10.822], [8.828, 3.955, 5.773], [6.67, 3.954, 9.123], [2.35, 8.626, 5.843], [1.227, 9.735, 6.178], [10.458, 8.034, 12.804], [8.484, 5.493, 12.598], [7.623, 1.512, 6.283], [4.331, 8.054, 10.372], [9.323, 7.994, 6.497], [3.455, 4.446, 9.284], [2.025, 3.406, 5.462], [4.542, 7.228, 9.008], [2.175, 1.933, 7.513], [1.393, 1.07, 10.987], [6.921, 0.487, 12.828], [2.2, 4.452, 10.284], [0.434, 1.342, 9.662], [5.944, 7.46, 8.189], [6.15, 8.318, 6.809], [1.516, 2.388, 11.868], [9.772, 8.069, 14.268], [10.032, 7.88, 9.623], [2.659, 0.649, 9.953], [8.635, 5.38, 7.925], [1.447, 2.0, 6.056], [6.686, 9.833, 10.463], [6.225, 2.302, 11.079], [6.319, 9.722, 12.04], [9.481, 5.282, 11.348], [1.784, 4.019, 11.817], [1.71, 0.561, 5.335], [4.251, 3.08, 9.581], [4.871, 7.043, 12.909], [3.375, 7.465, 6.293], [9.518, 6.581, 5.715], [7.486, 1.734, 11.935], [7.717, 8.217, 6.389], [4.452, 5.695, 9.511], [3.365, 7.484, 7.918], [2.111, 4.739, 6.438], [1.119, 8.673, 11.837], [8.258, 4.146, 8.9], [6.875, 0.624, 7.45], [3.033, 4.495, 7.734], [9.944, 7.774, 8.003], [8.087, 2.752, 13.007], [0.371, 4.818, 12.006], [5.924, 9.937, 6.902], [8.842, 2.826, 8.148], [0.997, 8.159, 10.296], [4.935, 7.755, 5.838], [0.576, 4.932, 6.937], [10.242, 9.147, 5.809], [9.501, 6.564, 10.366], [8.155, 10.306, 9.912], [5.792, 2.678, 9.565], [5.98, 1.523, 8.442], [9.193, 9.133, 10.184], [4.102, 8.14, 11.977], [8.933, 4.126, 10.356], [7.036, 8.344, 12.57], [1.67, 0.915, 8.665], [10.326, 1.927, 6.178], [8.086, 10.448, 8.295], [2.793, 4.362, 12.967], [2.54, 8.125, 12.396], [0.278, 0.535, 18.808], [5.758, 8.172, 15.128], [1.423, 4.777, 24.66], [9.555, 3.061, 16.894], [8.429, 6.222, 23.13], [3.032, 8.12, 16.292], [8.508, 8.811, 19.822], [10.115, 7.278, 20.396], [0.743, 9.123, 20.519], [1.615, 1.107, 21.046], [6.672, 2.386, 22.654], [8.667, 0.26, 19.255], [1.417, 2.333, 24.598], [4.935, 6.457, 21.006], [3.172, 3.629, 24.237], [1.52, 6.592, 20.937], [6.673, 3.636, 24.241], [8.532, 1.296, 21.006], [4.926, 10.027, 24.657], [3.188, 2.669, 20.49], [10.17, 7.629, 22.64], [3.339, 7.747, 20.556], [7.986, 3.92, 20.911], [2.946, 9.34, 19.324], [1.556, 5.134, 18.969], [9.777, 3.343, 20.555], [6.676, 10.356, 22.844], [8.429, 10.034, 24.655], [6.641, 2.533, 20.502], [3.176, 5.1, 22.845], [8.756, 10.475, 17.184], [4.771, 0.041, 19.133], [10.173, 10.355, 22.833], [6.565, 6.41, 19.039], [3.171, 2.379, 22.649], [5.283, 8.967, 17.786], [4.927, 0.97, 23.135], [10.176, 8.883, 24.223], [1.424, 0.967, 23.122], [10.165, 2.383, 22.643], [8.404, 6.596, 21.115], [4.964, 3.783, 20.718], [2.024, 5.808, 16.632], [8.425, 2.341, 24.606], [4.927, 6.218, 23.134], [10.113, 5.274, 19.73], [3.178, 8.881, 24.227], [6.687, 7.634, 22.648], [3.18, 7.627, 22.644], [3.178, 10.352, 22.836], [4.92, 4.779, 24.665], [3.04, 1.237, 19.005], [5.164, 8.962, 20.44], [1.426, 7.586, 24.593], [4.848, 1.227, 20.908], [4.982, 5.223, 19.224], [8.024, 4.346, 14.132], [8.436, 7.59, 24.605], [6.676, 5.106, 22.851], [6.737, 0.778, 19.22], [8.424, 0.974, 23.128], [1.426, 6.213, 23.126], [6.791, 7.676, 20.466], [4.919, 2.336, 24.611], [8.315, 7.385, 14.505], [4.932, 7.587, 24.603], [8.426, 4.784, 24.662], [10.175, 5.1, 22.841], [0.681, 7.2, 18.293], [6.682, 8.884, 24.233], [10.172, 3.63, 24.233], [1.427, 10.027, 24.648], [0.85, 9.504, 16.717], [4.739, 9.597, 12.337], [1.509, 10.432, 19.78], [3.278, 3.918, 18.765], [9.398, 4.437, 15.482], [4.715, 3.556, 16.069], [7.431, 2.817, 16.114], [3.834, 5.45, 14.589], [1.418, 3.704, 20.523], [6.397, 5.582, 14.344], [9.031, 2.511, 18.808], [5.056, 1.242, 17.246], [9.639, 9.656, 14.664], [2.592, 2.362, 16.909], [4.74, 7.911, 16.614], [5.875, 2.721, 16.932], [10.114, 10.428, 16.163], [6.125, 3.494, 18.498], [1.389, 7.325, 16.708], [6.582, 7.285, 13.909], [0.137, 1.608, 15.994], [0.287, 7.331, 15.336], [0.715, 3.792, 17.668], [3.287, 6.431, 19.067], [4.913, 6.318, 16.982]]}, "structure_after_r2SCAN": {"cell_angstrom": [10.5, 10.5, 30.0], "elements": "Si O Si O O O O O O Si O O O O Si Si O Si O Si O O O O Si O Si Si O O Si O O Si Si Si O O O Si O Si O O O Si Si Si Si O O O O O O O O O O O Si Si O O Si O O Si O O O O O O O Hf Hf O O Hf O O O Hf O O Hf O Hf O O Hf O Hf O O Hf Hf O O Hf O O Hf O O O O Hf Hf Hf O O O O O Hf O Hf O O O O O O O O Hf Hf O O O Hf Hf Hf O O O O O O Hf Hf O O O V O O O O Sr O O O O O Sr V V V O V V O O O O O", "tags": "0001010000110101000111100111100111110110010100100001100100011101111000111121211111212121212121111122121121212222111221222221121112212212122212221111111111111111111111111", "positions_angstrom": [[9.522, 5.212, 6.557], [1.116, 10.161, 7.768], [8.882, 2.516, 6.55], [1.153, 10.339, 11.935], [2.77, 6.05, 5.725], [8.547, 1.142, 10.807], [8.828, 3.955, 5.773], [6.67, 3.954, 9.123], [2.35, 8.626, 5.843], [1.227, 9.735, 6.178], [10.494, 8.112, 12.7], [8.48, 5.607, 12.519], [7.623, 1.512, 6.283], [4.354, 8.119, 10.327], [9.323, 7.994, 6.497], [3.453, 4.457, 9.285], [2.025, 3.406, 5.462], [4.542, 7.228, 9.008], [2.175, 1.933, 7.513], [1.483, 1.109, 10.986], [6.968, 0.538, 12.818], [2.204, 4.48, 10.294], [0.476, 1.374, 9.695], [5.944, 7.46, 8.189], [6.15, 8.318, 6.809], [1.636, 2.411, 11.882], [9.836, 8.273, 14.158], [10.078, 7.92, 9.608], [2.703, 0.658, 9.922], [8.635, 5.38, 7.925], [1.447, 2.0, 6.056], [6.683, 9.926, 10.422], [6.231, 2.306, 11.068], [6.35, 9.802, 11.998], [9.512, 5.31, 11.32], [1.805, 4.052, 11.832], [1.71, 0.561, 5.335], [4.249, 3.093, 9.585], [4.965, 7.124, 12.831], [3.375, 7.465, 6.293], [9.518, 6.581, 5.715], [7.519, 1.784, 11.909], [7.717, 8.217, 6.389], [4.441, 5.71, 9.54], [3.365, 7.484, 7.918], [2.111, 4.739, 6.438], [1.194, 8.725, 11.778], [8.258, 4.146, 8.9], [6.875, 0.624, 7.45], [3.033, 4.495, 7.734], [9.944, 7.774, 8.003], [8.123, 2.835, 12.944], [0.355, 4.774, 12.018], [5.924, 9.937, 6.902], [8.842, 2.826, 8.148], [1.057, 8.254, 10.23], [4.935, 7.755, 5.838], [0.576, 4.932, 6.937], [10.242, 9.147, 5.809], [9.642, 6.571, 10.338], [8.181, 10.332, 9.904], [5.788, 2.681, 9.557], [5.98, 1.523, 8.442], [9.2, 9.142, 10.187], [4.156, 8.206, 11.927], [8.934, 4.154, 10.35], [7.112, 8.413, 12.427], [1.67, 0.915, 8.665], [10.326, 1.927, 6.178], [8.086, 10.448, 8.295], [2.789, 4.458, 12.987], [2.596, 8.141, 12.358], [0.424, 0.815, 18.619], [5.876, 8.432, 14.942], [1.557, 5.247, 24.433], [9.786, 3.341, 16.666], [8.562, 6.692, 22.903], [3.168, 8.52, 16.115], [8.681, 9.258, 19.609], [10.276, 7.707, 20.181], [1.09, 9.476, 20.383], [1.752, 1.548, 20.813], [6.805, 2.856, 22.427], [8.806, 0.702, 19.046], [1.55, 2.803, 24.37], [5.059, 6.922, 20.778], [3.306, 4.099, 24.009], [1.652, 6.97, 20.735], [6.807, 4.106, 24.013], [8.667, 1.737, 20.787], [5.06, 10.497, 24.43], [3.337, 3.105, 20.254], [10.304, 8.099, 22.412], [3.427, 8.194, 20.327], [8.119, 4.364, 20.661], [3.126, 9.754, 19.022], [1.702, 5.53, 18.72], [9.919, 3.794, 20.334], [6.81, 10.826, 22.616], [8.563, 10.504, 24.427], [6.776, 2.984, 20.284], [3.31, 5.57, 22.618], [8.904, 10.954, 16.952], [4.931, 0.454, 18.923], [10.306, 10.825, 22.606], [6.717, 6.827, 18.827], [3.305, 2.849, 22.422], [5.464, 9.348, 17.567], [5.06, 1.44, 22.907], [10.31, 9.353, 23.996], [1.558, 1.437, 22.895], [10.299, 2.853, 22.416], [8.553, 7.038, 20.884], [5.103, 4.229, 20.499], [2.164, 6.206, 16.514], [8.558, 2.811, 24.379], [5.06, 6.688, 22.906], [10.258, 5.696, 19.469], [3.311, 9.351, 24.0], [6.82, 8.104, 22.421], [3.314, 8.097, 22.417], [3.312, 10.822, 22.609], [5.054, 5.249, 24.438], [3.174, 1.64, 18.789], [5.307, 9.401, 20.215], [1.559, 8.056, 24.365], [4.986, 1.672, 20.679], [5.11, 5.678, 19.005], [8.068, 4.446, 14.06], [8.57, 8.06, 24.378], [6.809, 5.577, 22.624], [6.884, 1.225, 18.993], [8.558, 1.444, 22.901], [1.559, 6.683, 22.899], [6.935, 8.106, 20.241], [5.053, 2.806, 24.383], [8.4, 7.574, 14.432], [5.065, 8.057, 24.376], [8.559, 5.254, 24.434], [10.309, 5.57, 22.613], [0.83, 7.646, 18.132], [6.815, 9.354, 24.006], [10.305, 4.1, 24.005], [1.561, 10.497, 24.42], [0.924, 9.81, 16.5], [4.773, 9.667, 12.302], [1.711, 10.839, 19.571], [3.438, 4.326, 18.526], [9.593, 4.647, 15.221], [4.874, 3.889, 15.862], [7.581, 3.132, 15.92], [3.856, 5.711, 14.484], [1.561, 4.119, 20.278], [6.494, 5.755, 14.328], [9.235, 2.891, 18.6], [5.204, 1.601, 17.038], [9.694, 9.877, 14.484], [2.776, 2.672, 16.638], [4.873, 8.276, 16.436], [6.024, 3.078, 16.749], [10.228, 10.758, 15.906], [6.263, 3.908, 18.273], [1.522, 7.74, 16.553], [6.694, 7.416, 13.816], [0.349, 1.901, 15.711], [0.402, 7.616, 15.217], [0.91, 4.108, 17.424], [3.402, 6.854, 18.872], [5.008, 6.684, 16.845]]}, "run_times": ["melt and quench of 2 cells with the learned potential PET-MAD, 64 runs (169 atoms): 2,301 to 7,429 s each on 4 vCPUs (AMD EPYC, Intel Xeon).", "r²SCAN relaxation, 128 runs (169 atoms): 111 to 795 s each on 16 vCPUs (AMD EPYC, Intel Xeon).", "HSE06 single point, 4 runs (169 atoms): 723 to 1,147 s each on 16 vCPUs (AMD EPYC, Intel Xeon)."]}